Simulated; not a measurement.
{"formula": "YPdPb", "space_group": "P-62m", "property": "relaxed structure and formation energy", "method": {"name": "r²SCAN", "program": "dft", "known_error": "On alloys and other crystals with few anions or none in our tests, it missed measured formation enthalpies by 0.05 eV per atom and volumes by 1.5% on average. Its competing phases and elements may have used one too. Put on one zero, their energies agreed within 0.13 meV per atom in nine of ten, but about one magnetic run in fifty ended in another state."}, "notes": ["A learned potential took the relaxation's first steps, and DFT finished it. No distortion of lower symmetry was looked for, except any that an order of spins or orbitals brings, so the crystal may be unstable against one.", "The values with spin–orbit coupling rest on a further run, with no atom moved. All the others leave it out.", "The hull is built from a list of measured and predicted phases of these elements, in the same method. Most of those were relaxed by a learned potential and then loosely by DFT, which in a few left the potential's cell as it was.", "In our tests the cohesive energies of 22 transition metals missed by 0.4 eV per atom on average, and a compound carries its elements' errors in proportion.", "Without spin–orbit coupling, which lowers free atoms of Tl, Pb, Bi and Po, the cohesive energy is too high.", "The states at the Fermi level are averaged over about 0.1 eV.", "A label such as Pd1 counts that element's sites, in the structure's order.", "The formation energy is relative to hcp Y (ferromagnetic in r²SCAN, unlike the real metal; the moments lower it by about 40 meV per atom), fcc Pd (ferromagnetic in r²SCAN, unlike the real metal; the moments lower it by about 10 meV per atom) and fcc Pb.", "The relaxed crystal is itself among the listed phases, one from the Materials Project."], "values": {"formation_energy_eV_per_atom": -0.812, "energy_above_hull_meV_per_atom": 0, "cohesive_energy_eV_per_atom": 4.49, "band_gap_eV": 0.0, "states_at_fermi_level_per_eV_per_atom": 0.31, "unenhanced_sommerfeld_coefficient_mJ_per_K2_per_mol_of_atoms": 0.73, "density_g_per_cm3": 9.84, "volume_Å3_per_atom": 22.65, "magnetic_order": "none", "formation_energy_with_spin_orbit_eV_per_atom": -0.816, "band_gap_with_spin_orbit_eV": 0.0, "states_at_fermi_level_with_spin_orbit_per_eV_per_atom": 0.32, "dimensions_of_bonding": 3, "is_polar": false, "nearest_neighbours_Å": {"Pd–Pb": 2.85, "Y–Pd": 3.07}, "neighbours": {"Y": "5 Pd (4 at 3.07 and 1 at 3.11 Å) and 6 Pb (2 at 3.24 and 4 at 3.35 Å)", "Pd1": "6 Pb at 2.85 Å and 3 Y at 3.11 Å", "Pd2": "3 Pb at 2.89 Å and 6 Y at 3.07 Å", "Pb": "4 Pd (2 at 2.85 and 2 at 2.89 Å) and 6 Y (2 at 3.24 and 4 at 3.35 Å)"}, "shortest_distances_of_other_pairs_Å": {"Pb–Pb": 3.64, "Y–Y": 3.85, "Pd–Pd": 3.85}, "lowest_mixture_of_other_formulas": [{"formula": "Y2Pd2Pb", "space_group": "P4/mbm", "share_of_atoms": 0.758, "formation_energy_eV_per_atom": -0.895, "structure_is_from": "the Materials Project"}, {"formula": "PdPb4", "space_group": "P4/nbm", "share_of_atoms": 0.151, "formation_energy_eV_per_atom": -0.153, "structure_is_by_analogy": true}, {"formula": "YPb2", "space_group": "Cmcm", "share_of_atoms": 0.091, "formation_energy_eV_per_atom": -0.511, "structure_is_from": "the Materials Project"}], "energy_above_that_mixture_meV_per_atom": -65}, "structure": {"cell": {"a": 7.817, "c": 3.851}, "sites": [["Y", "3f", 0.3974, 0, 0], ["Pd", "1a", 0, 0, 0], ["Pd", "2d", "1/3", "2/3", 0.5], ["Pb", "3g", 0.7313, 0, 0.5]], "relaxed_in": "r²SCAN", "before_relaxation": {"source": "a calculated one from the Materials Project", "space_group": "P-62m", "cell": {"a": 7.755, "c": 3.929}, "sites": [["Y", "3f", 0.4, 0, 0], ["Pd", "1a", 0, 0, 0], ["Pd", "2d", "1/3", "2/3", 0.5], ["Pb", "3g", 0.7339, 0, 0.5]]}}, "notes_on_the_results": {"notes": ["Another structure of this formula, one from our own calculations in space group F-43m, lies 24 meV per atom above the crystal.", "No lower state came from starting with parallel or opposed spins."]}, "run_times": {"relaxation_and_ground_state": ["r²SCAN single point, 10 runs (9 atoms): from 12 s (225 k-points, light settings) to 35 s (225 k-points, spin-polarised, light settings) on 4 vCPUs (AMD EPYC), summing to 3.7 min.", "r²SCAN single point, 4 runs (18 atoms, spin-polarised, light settings): from 16 s (5×5×5 k-mesh) to 40 s (162 k-points) on 16 vCPUs (AMD EPYC), summing to 2.0 min.", "r²SCAN relaxation (9 atoms, 250 k-points, 4 steps): 26 s on 4 vCPUs (AMD EPYC).", "r²SCAN relaxation (9 atoms, 637 k-points, 7 steps): 22 s on 16 vCPUs (AMD EPYC).", "r²SCAN single point with band energies (9 atoms, 250 k-points, bands at 128 k-points): 13 s on 16 vCPUs (AMD EPYC).", "r²SCAN single point with density of states (9 atoms, 128 k-points, 1,024-point k-mesh for the density of states): 28 s on 4 vCPUs (AMD EPYC).", "r²SCAN+SOC single point with density of states (9 atoms, 128 k-points, 1,024-point k-mesh for the density of states): 34 s on 16 vCPUs (AMD EPYC).", "Together these used 69 vCPU-minutes."]}}